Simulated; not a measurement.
{"formula": "GeNbS2", "space_group": "P6_3/mmc", "property": "optical response and colour of a metal", "method": {"name": "r²SCAN", "program": "dft", "known_error": "In our tests on 21 metals, its reflectance near 633 nm missed the measured one by 4 percentage points in the median, but by 19 to 28 in copper, TiN and AuAl₂, and in an earlier test by 38 in VN."}, "notes": ["The spectrum is that of independent particles, without local fields or spin–orbit coupling. The free electrons' damping isn't calculated, but taken as 0.1 eV. The transitions between bands are smeared by 0.1 eV, and their lifetimes, which would smooth peaks and dips, are left out.", "A reflectance is a flat surface's at normal incidence, and the colour is that of its mirror reflection in daylight. They and ε are means over polarisations. The film is free-standing and has that mean ε, and the sunlight is AM1.5G. The sphere is far smaller than the wavelength, and a value for a range is a mean over photon energy. The dip is the lowest clear local minimum from 390 to 750 nm, and its place is only rough.", "The lowest plasmon is taken as the first energy at which ε₁ rises through zero with an ε₂ under 2, or under 5 if that zero is sharp."], "structure": {"cell": {"a": 3.284, "c": 16.769}, "sites": [["Ge", "2a", 0, 0, 0], ["Nb", "2c", "1/3", "2/3", 0.25], ["S", "4e", 0, 0, 0.1562]], "relaxed_in": "r²SCAN", "starting_structure": "a calculated one from the Alexandria database"}, "values": {"unscreened_plasma_energy_of_free_electrons_eV": 3.97, "least_unscreened_plasma_energy_over_polarisations_eV": 2.24, "polarisation_of_plasmon_and_onset": "across c", "lowest_plasmon_eV": null, "interband_onset_eV": null, "reflectance_percent": {"450 nm": 42, "550 nm": 41, "633 nm": 42, "650 nm": 40}, "permittivity_at_633_nm": {"ε1": 11, "ε2": 12}, "dip_in_reflectance": {"wavelength_nm": 510, "reflectance_percent": 39}, "interband_ε2": {"0.5 eV": 51, "0.75 eV": 11, "1 eV": 10, "1.25 eV": 9.2, "1.5 eV": 6.6, "2 eV": 13, "3 eV": 12, "5 eV": 13}, "colour_CIELAB": {"L*": 71, "a*": 3, "b*": 1, "C*": 3}, "sunlight_absorbed_by_an_opaque_piece_percent": 53, "daylight_through_a_10_nm_film_percent": 35, "width_of_hyperbolic_range_eV": 0.31, "absorption_of_a_small_sphere_in_water_um2_per_um3": {"400 to 700 nm": 13, "700 to 1350 nm": 8.3}, "mean_interband_ε2_from_800_to_2500_nm": 13}, "ground_state": {"method": "r²SCAN", "program": "dft", "energy_above_hull_meV_per_atom": 134, "magnetic_order": "none"}, "notes_on_the_results": {"notes": ["The free electrons' plasma energy is 3.97 eV (4.6 across c and 2.2 along c). The plasmon is given for light polarised across c, where the crystal conducts best. That polarisation's ε₁ first rises through zero at 1.53 eV, but with an ε₂ of 8.4 that is too damped to count as a plasmon. That polarisation has no plasmon up to 21 eV.", "Up to 8 eV, the mean ε₂ of the transitions between bands has local peaks of 15 at 2.1 eV and 17 at 4.8 eV. For light polarised across c, the ε₂ of the transitions between bands is already over 1 at 0.3 eV, the lowest energy that is looked at, so no onset is given.", "At 633 nm, depending on the polarisation, it reflects 41% across c and 43% along c, a contrast of 2 points.", "Between 0.5 and 5 eV, a small sphere of it in water absorbs with its most prominent peak at 3.92 eV, where its cross-section for each volume is 38 μm² per μm³ and ε is 0.14 + 6.1i for the polarisation that absorbs most. By 5 eV that cross-section has risen further, to 46. The sphere's plasmon needs ε₁ near −3.5 and a small ε₂.", "From 0.68 eV to 0.99 eV the crystal is hyperbolic: ε₁ is negative for one polarisation and positive for another, and in both larger in size than ε₂. The loss matters least at 0.94 eV, where ε is −18 + 14i across c and 9.3 + 7.2i along c. Its lower end is set by the positive ε₁, and just beyond it ε is 7.2 + 7.2i along c. Its upper end is set by the negative ε₁, and just beyond it ε is −14 + 14i across c."]}, "run_times": {"this_property": ["r²SCAN single point with independent-particle optics (8 atoms, 507 k-points, 96 bands, k·p interpolation between the k-points): 65 s on 4 vCPUs (Intel Xeon)."]}}